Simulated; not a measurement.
{"formula": "BaLaAgTe3", "space_group": "Cmcm", "property": "lattice thermal conductivity", "of": {"temperature_K": 600}, "method": {"name": "the phonons' Boltzmann equation with three-phonon, four-phonon and isotope scattering, and wave-like tunnelling between branches, on forces from r²SCAN+rVV10", "program": "The DFT code, phono3py 4.13 and FourPhonon 1.3, with our own scripts for the force constants", "known_error": "In our tests near 300 K, some in PBEsol, crystals that were too anharmonic for this method or had imaginary modes came out at 0.3 to 4 times the measured value."}, "notes": ["The crystal is taken as perfectly ordered, and any mixing of its elements on one kind of site, as in a solid solution, would usually lower the conductivity, and greatly if their masses differ widely.", "An element's sites are numbered in the order in which the structure lists them.", "Wavevectors q are in the reciprocal axes of the conventional cell. After ≡ comes the shortest equivalent one.", "The values leave out spin–orbit coupling.", "The remaining notes are on the crystal's structure and ground state.", "r²SCAN+rVV10 puts Cu's and Ag's filled d levels too high, so such a compound's gap is typically 0.6 to 1.1 eV too narrow, and can close.", "With spin–orbit coupling a gap in r²SCAN+rVV10 is usually too narrow, so it needn't be nearer the real one than the gap without."], "caution": "Some of these results are doubtful; see the notes after them.", "values": {"conductivity_W_per_m_K": null}, "structure": {"cell": {"a": 4.611, "b": 15.068, "c": 11.797}, "sites": [["Ag", "4c", 0, 0.4708, 0.25], ["Ba", "4c", 0, 0.7529, 0.25], ["La", "4a", 0, 0, 0], ["Te", "4c", 0, 0.0816, 0.25], ["Te", "8f", 0, 0.357, 0.0612]], "relaxed_in": "r²SCAN+rVV10", "starting_structure": "a calculated one from the Alexandria database"}, "ground_state": {"method": "r²SCAN+rVV10", "program": "dft", "energy_above_hull_meV_per_atom": 0, "magnetic_order": "none"}, "notes_on_the_results": {"notes": ["The conductivity isn't settled, since in displacements as large as thermal motion's at 600 K the cubic forces are 32.0% of the harmonic ones, and we trust force constants of the lattice at rest only up to 30%. Its phonons' widths are on average 6.0% of their frequencies. The fitted force constants give no imaginary phonon.", "The solution itself came to 0.60 W/(m K), as a mean over directions. That and the figures below may be far off, and count as no values. In our tests, crystals that were too anharmonic mostly came out at 0.4 to 0.9 times their measured conductivities, but CuI at 4 times. The force constants were fitted to the forces in 118 randomly displaced supercells, with Born charges found by perturbation theory with r²SCAN.", "By direction, the solution came to 0.94 W/(m K) along a, 0.39 along b and 0.47 along c.", "The heat capacity is 1.21 MJ/(m³ K). In displacements as large as classical thermal motion's, the cubic forces are 32% of the harmonic ones. The strongest bonds set that figure, which says little of a loosely held atom. Over all the modes, most of which carry little heat, the phonons' widths are on average 6.0% of their frequencies, and would be 3.9% without four-phonon scattering. Four-phonon collisions make 19% of the scattering of those that carry the heat.", "Half of the heat is carried by phonons below 31 cm⁻¹, and nine tenths below 89, in a spectrum that reaches 162. Half is carried by free paths of over 6.9 nm, in modes that hold 1.5% of the heat capacity. Half is carried by phonons that are faster than 1.6 km/s, and half by those that live longer than 4.1 ps. These medians follow whichever modes still carry the heat, so more scattering can raise them. Those figures are of the mean over directions. In the worst one, half of the heat is carried by modes that hold 0.19% of the heat capacity, and the carriers' velocities have a median component that way of 1.4 km/s, and their lifetimes a median of 8.2 ps. In the best, those are 0.86%, 1.4 km/s and 4.2 ps.", "By frequency, in steps of 20 cm⁻¹ from zero, the shares of the heat are 31, 35, 12, 8, 7 and 3%, with 4% above 120. By branch, counted from the lowest at each wavevector, the first 6 carry 16, 27, 19, 6, 4 and 1%, and the other 30 together 27%.", "These are the 8 modes with the largest shares of the heat on this mesh of 750 wavevectors, each with its number of equivalent wavevectors, its frequency, speed and lifetime, and their joint share: branch 2 at q = (1/15, 1/5, 0), ×4, 10 cm⁻¹, 1.6 km/s, 110 ps, 5.2%; branch 3 at q = (1/15, 0, 0), ×2, 16 cm⁻¹, 3.3 km/s, 33 ps, 4.1%; branch 3 at q = (0, 1/5, 0), ×2, 13 cm⁻¹, 2.8 km/s, 38 ps, 3.0%; branch 3 at q = (1/15, 1/5, 0), ×4, 23 cm⁻¹, 3.3 km/s, 10 ps, 2.1%; branch 2 at q = (2/15, 1/5, 0), ×4, 19 cm⁻¹, 2.1 km/s, 19 ps, 1.3%; branch 2 at q = (1/15, 2/5, 0), ×4, 17 cm⁻¹, 1.9 km/s, 24 ps, 1.3%; branch 2 at q = (1/15, 1/5, 1/5), ×8, 16 cm⁻¹, 1.7 km/s, 12 ps, 1.2%; branch 2 at q = (0, 0, 1/5), ×2, 10 cm⁻¹, 1.8 km/s, 24 ps, 1.1%. The modes nearest Γ also stand for the longer waves that the mesh misses, so their shares, and those of the lowest frequencies, depend on the mesh. The four-phonon rates are sampled at random, so the lifetime and share of a mode that is scattered mostly that way can be far off.", "It would be 76% higher without four-phonon scattering, the same with one isotope of each element, and 6% lower by relaxation times, which treat every collision as resisting the flow. The rise without four-phonon scattering is more than those collisions' share suggests, partly since it rests on modes with little other scattering, which are sampled coarsely. Tunnelling between modes gives 24% of it, or 0.15 W/(m K), which is left out of the shares of the heat above. Our own correction for the longest sound waves, which phono3py's mesh samples poorly, gives 7% of the conductivity. In grains of 100 nm, whose walls scatter every phonon, it is 0.53 W/(m K), or 88% as much. That includes 0.15 W/(m K) of tunnelling, which was calculated again with the walls' scattering added to the modes' widths. Of the heat in those grains, tunnelling aside, half is carried below 34 cm⁻¹ and nine tenths below 92, and the lowest three branches carry 56%. With tunnelling, the conductivity within such a grain is 0.81 W/(m K) along a, 0.33 along b and 0.45 along c. Tunnelling isn't calculated again for the mean values without four-phonon scattering and with one isotope of each element, but is held at 0.15 W/(m K).", "By the fitted force constants, the lowest optical mode at Γ is 30 cm⁻¹, with 44% of its kinetic energy on Te (32% on Te2 and 12% on Te1), 27% on La and 27% on Ba; and the lowest mode of the waves that double the cell, at the zone-boundary point q = (1, 0, 0) ≡ (0, 1, 0), is 2 cm⁻¹, moving the atoms mostly along c, with 45% of its kinetic energy on Te (36% on Te2), 29% on Ba and 20% on La. Under 40 cm⁻¹ the fit can be off by tens of cm⁻¹, and can hide a weak instability. A mode can be low because its atoms are heavy, so these shares needn't show which atom is held most loosely.", "At 600 K its phonons are strongly damped. Heat then also shifts their frequencies, which is left out, and can change the value by a third or more.", "Its harmonic spectrum, by frozen waves, leaves it unsettled whether any mode is imaginary. The lowest came out at 4i cm⁻¹ at the zone-boundary point q = (1, 0, 0) ≡ (0, 1, 0)."]}, "run_times": {"this_property": ["Drawing of randomly displaced supercells: 2 s on 4 vCPUs (Intel Xeon).", "r²SCAN+rVV10 single point, 122 runs: from 12 s (36 atoms, 8 k-points) to 53 s (60 atoms, 12 k-points) on 16 vCPUs, summing to 48 min.", "r²SCAN DFPT permittivity and Born charges with their ground state (12 atoms, 48 k-points, further k-points of its own for the field's response): 70 s on 16 vCPUs (AMD EPYC).", "phono3py and FourPhonon, phonon Boltzmann transport with three-phonon scattering and randomly sampled four-phonon processes, after a fit of force constants to given forces (12 atoms, 750 three-phonon q-points): 4.4 min on 16 vCPUs (Intel Xeon).", "Together these used 14 vCPU-hours."]}}